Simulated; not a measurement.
{"formula": "La3CuGeSe7", "space_group": "P6_3", "property": "Raman spectrum", "method": {"name": "harmonic modes at Γ, from force constants by displacements in r²SCAN+rVV10, and Born charges and Raman tensors by perturbation theory in r²SCAN, with Placzek's formula for a powder's areas at 532 nm and 300 K, off resonance", "program": "The DFT code, with our own scripts for the modes, their symmetries and their areas", "known_error": "In our tests on 40 insulators, half of 110 measured Raman lines were met within 1.4%, and nine in ten within 7%; the line of largest area was the one that is measured strongest in 8 of 10 crystals (whose spectra we took from memory), and no efficiency was set against a measured one."}, "notes": ["Strongest means of largest area. Widths aren't calculated, and a narrow line may stand taller.", "Only a few kinds of bond are examined in naming a mode's motion, so it may also stretch others.", "The remaining notes are on the crystal's structure and ground state.", "r²SCAN+rVV10 puts Cu's and Ag's filled d levels too high, so such a compound's gap is typically 0.6 to 1.1 eV too narrow, and can close."], "caution": "Some of these results are doubtful; see the notes after them.", "values": {"lines_allowed_by_symmetry": 34, "strongest_line_cm-1": 207, "strongest_line_percent_of_area": 46, "strongest_line_efficiency_1e-9_per_cm_per_sr": 3400, "total_efficiency_1e-9_per_cm_per_sr": 7400, "lines": [{"frequency_cm-1": 43, "symmetry": "A", "area_percent_of_strongest": null, "kinetic_energy_and_motion": "La 64%, Se 34%"}, {"frequency_cm-1": 64, "symmetry": "E2", "area_percent_of_strongest": "<1", "kinetic_energy_and_motion": "Se 52%, La 33%"}, {"frequency_cm-1": 65, "symmetry": "A", "area_percent_of_strongest": 2, "kinetic_energy_and_motion": "Cu 59%, Se 32%"}, {"frequency_cm-1": 66, "symmetry": "E1", "area_percent_of_strongest": "<1", "kinetic_energy_and_motion": "La 65%, Se 32%"}, {"frequency_cm-1": 73, "symmetry": "E2", "area_percent_of_strongest": "<1", "kinetic_energy_and_motion": "La 60%, Se 30%"}, {"frequency_cm-1": 81, "symmetry": "E1", "area_percent_of_strongest": 2, "kinetic_energy_and_motion": "Se 63%, Ge 20%"}, {"frequency_cm-1": 84, "symmetry": "E2", "area_percent_of_strongest": "<1", "kinetic_energy_and_motion": "Se 52%, Cu 25%, La 22%"}, {"frequency_cm-1": 89, "symmetry": "E2", "area_percent_of_strongest": 4, "kinetic_energy_and_motion": "La 42%, Se 39%, Ge 18%"}, {"frequency_cm-1": 92, "symmetry": "A", "area_percent_of_strongest": 2, "kinetic_energy_and_motion": "Se 49%, La 21%, Cu 20%"}, {"frequency_cm-1": 93, "symmetry": "E1", "area_percent_of_strongest": 3, "kinetic_energy_and_motion": "Se 60%, La 37%"}, {"frequency_cm-1": 96, "symmetry": "E1", "area_percent_of_strongest": 7, "kinetic_energy_and_motion": "Se 52%, La 26%, Cu 19%"}, {"frequency_cm-1": 99, "symmetry": "E2", "area_percent_of_strongest": "<1", "kinetic_energy_and_motion": "Se 64%, La 28%"}, {"frequency_cm-1": 116, "symmetry": "E1", "area_percent_of_strongest": 14, "kinetic_energy_and_motion": "Se 66%, La 28%"}, {"frequency_cm-1": 119, "symmetry": "E2", "area_percent_of_strongest": "<1", "kinetic_energy_and_motion": "Se 60%, La 39%"}, {"frequency_cm-1": 122, "symmetry": "A", "area_percent_of_strongest": 3, "kinetic_energy_and_motion": "Se 49%, La 35%"}, {"frequency_cm-1": 125, "symmetry": "E1", "area_percent_of_strongest": 16, "kinetic_energy_and_motion": "Se 69%, La 28%"}, {"frequency_cm-1": 128, "symmetry": "E2", "area_percent_of_strongest": 1, "kinetic_energy_and_motion": "Se 89%"}, {"frequency_cm-1": 133, "symmetry": "A", "area_percent_of_strongest": 1, "kinetic_energy_and_motion": "Se 83%"}, {"frequency_cm-1": 134, "symmetry": "E1", "area_percent_of_strongest": 11, "kinetic_energy_and_motion": "Se 62%, La 37%"}, {"frequency_cm-1": 137, "symmetry": "E2", "area_percent_of_strongest": 3, "kinetic_energy_and_motion": "Se 61%, La 36%"}, {"frequency_cm-1": 145, "symmetry": "A", "area_percent_of_strongest": 7, "kinetic_energy_and_motion": "La 59%, Se 34%"}, {"frequency_cm-1": 162, "symmetry": "A", "area_percent_of_strongest": 7, "kinetic_energy_and_motion": "Se 64%, La 34%"}, {"frequency_cm-1": 163, "symmetry": "E2", "area_percent_of_strongest": 9, "kinetic_energy_and_motion": "Se 87%"}, {"frequency_cm-1": 164, "symmetry": "A", "area_percent_of_strongest": 5, "kinetic_energy_and_motion": "Se 80%, La 17%"}, {"frequency_cm-1": 167, "symmetry": "E1", "area_percent_of_strongest": "<1", "kinetic_energy_and_motion": "Se 71%, La 26%"}, {"frequency_cm-1": 180, "symmetry": "A", "area_percent_of_strongest": "<1", "kinetic_energy_and_motion": "Se 85%"}, {"frequency_cm-1": 183, "symmetry": "E2", "area_percent_of_strongest": 3, "kinetic_energy_and_motion": "Se 81%, La 17%"}, {"frequency_cm-1": 183, "symmetry": "E1", "area_percent_of_strongest": 3, "kinetic_energy_and_motion": "Se 90%"}, {"frequency_cm-1": 207, "symmetry": "A", "area_percent_of_strongest": 100, "kinetic_energy_and_motion": "Se 99%"}, {"frequency_cm-1": 223, "symmetry": "E2", "area_percent_of_strongest": 2, "kinetic_energy_and_motion": "Cu 55%, Se 43%; stretches Cu–Se"}, {"frequency_cm-1": 223, "symmetry": "E1", "area_percent_of_strongest": "<1", "kinetic_energy_and_motion": "Cu 55%, Se 44%; stretches Cu–Se"}, {"frequency_cm-1": 264, "symmetry": "E1", "area_percent_of_strongest": 1, "kinetic_energy_and_motion": "Ge 58%, Se 41%; stretches Ge–Se"}, {"frequency_cm-1": 274, "symmetry": "E2", "area_percent_of_strongest": 3, "kinetic_energy_and_motion": "Ge 57%, Se 41%; stretches Ge–Se"}, {"frequency_cm-1": 297, "symmetry": "A", "area_percent_of_strongest": 3, "kinetic_energy_and_motion": "Ge 58%, Se 42%; stretches Ge–Se"}], "optical_modes_by_where_symmetry_allows_them": {"Raman": "12E2", "Raman and infrared": "11A + 11E1", "neither Raman nor infrared": "12B"}, "mean_electronic_permittivity": 7.98}, "structure": {"cell": {"a": 10.718, "c": 6.154}, "sites": [["La", "6c", 0.1306, 0.3562, 0], ["Cu", "2a", 0, 0, 0.0274], ["Ge", "2b", "1/3", "2/3", 0.4147], ["Se", "2b", "1/3", "2/3", 0.7924], ["Se", "6c", 0.0926, 0.2524, 0.5165], ["Se", "6c", 0.1006, 0.5797, 0.2644]], "relaxed_in": "r²SCAN+rVV10", "starting_structure": "a measured one from the Crystallography Open Database"}, "ground_state": {"method": "r²SCAN+rVV10", "program": "dft", "energy_above_hull_meV_per_atom": 0, "magnetic_order": "none"}, "notes_on_the_results": {"notes": ["Its lines under 50 cm⁻¹ aren't counted among the strongest, in the shares or in the efficiencies. They lie close to the laser's own line, and their areas go nearly as the inverse square of an unsure frequency. As calculated, and in percent of the strongest line above 50 cm⁻¹, the area is 2 at 43 cm⁻¹.", "In the vibration at 207 cm⁻¹, with the largest move of an atom taken as 0.1 Å, the first-order changes of length include +0.08 to +0.10 Å for Ge–Se (2.32 to 2.37 Å long, and changing most at 2.37) and −0.06 to +0.01 Å for La–Se (2.98 to 3.32 Å long, and changing most at 3.23).", "For the three strongest lines above 50 cm⁻¹, the sites with at least 15% of the kinetic energy are: Se3 (76%) and Se1 (22%) in the A line at 207 cm⁻¹; Se1 (48%) and La (28%) in the E1 line at 125 cm⁻¹; Se2 (39%), La (28%) and Se3 (23%) in the E1 line at 116 cm⁻¹. An element's sites are numbered in the structure's order.", "With a least direct gap of only 1.57 eV in r²SCAN+rVV10, the Raman strengths are rough, and in our test a gap of 1.2 eV gave ZnO the wrong strongest line. They grow fast as a gap narrows, so any error in the gap shows in them, and a laser of 2.33 eV that is near the real gap, or above it, gives other strengths, by resonance.", "Polar modes are given at their transverse frequencies, with only the Raman area that is scattered within about 15 cm⁻¹ of those. Their longitudinal and oblique waves scatter at other frequencies, up to 305 cm⁻¹, and are left out of the lines, the total and the shares.", "A separate calculation of its harmonic spectrum, by frozen waves, found no imaginary mode at its own wavevectors."]}, "run_times": {"this_property": ["r²SCAN+rVV10 finite-difference Γ-point phonons with their ground state (24 atoms, 45 k-points): 7.7 min on 16 vCPUs (AMD EPYC).", "r²SCAN DFPT permittivity and Born charges with their ground state (24 atoms, 45 k-points, further k-points of its own for the field's response): 56 s on 16 vCPUs (AMD EPYC).", "r²SCAN DFPT Raman tensors and χ⁽²⁾ with their ground state (24 atoms, 36 k-points, further k-points of its own for the field's response): 19 min on 16 vCPUs (Intel Xeon).", "Together these used 7.3 vCPU-hours."]}}